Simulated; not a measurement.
{"formula": "Rb2WSCl5", "space_group": "I4mm", "property": "magnetic ground state among collinear orders", "method": {"name": "r²SCAN+U+rVV10 (U = 3 eV on W)", "program": "dft", "known_error": "On oxides and halides with a U in our tests, it told rightly whether a magnet has a net moment or is an antiferromagnet in 158 of 184, missed measured ordered moments by 0.3 μB on average, and gave an order to 10 of 11 that really have none. Its competing phases and elements may have used any of our builds. Put on one zero, their energies agreed within 0.13 meV per atom in nine of ten, but about one magnetic run in fifty ended in another state."}, "notes": ["The moments are spins alone, and a site's is that within a sphere whose radius is about 0.4 of its atom's shortest bond. That holds only a third to three quarters of a 4d or 5d ion's spin.", "The values with spin–orbit coupling rest on a further run, with no atom moved and the spins started along c. All the others leave it out.", "The magnetic orders were compared without spin–orbit coupling, which is strong on W, and can change which is lowest.", "A U can give moments to a compound with one d electron that really has none, as it does the metal SrVO₃, and VO₂, whose ions really pair."], "caution": "Some of these results are doubtful; see the notes after them.", "values": {"magnetic_order": "antiferromagnetic", "kind_of_order_is_decided_in_this_method": true, "net_moment_μB_per_formula_unit": 0.0, "site_moments_μB": {"W": [0.66, -0.66], "S": [0.13, -0.13]}, "with_spin_orbit": {"sizes_of_spin_moments_μB": {"W": 0.64}}, "without_it_on_the_same_k_points": {"sizes_of_spin_moments_μB": {"W": 0.66}}, "list_of_orders": [{"order": "the ground state's order (spins opposed in half of the W–W pairs at 6.94 Å and all at 7.12 Å)", "energy_meV_per_magnetic_atom": -2.3}, {"order": "spins opposed in half of the W–W pairs at 6.94 Å and half at 7.12 Å", "energy_meV_per_magnetic_atom": -1.0}, {"order": "parallel spins", "energy_meV_per_magnetic_atom": 0}, {"order": "spins opposed in all of the W–W pairs at 6.94 Å and none at 7.12 Å", "energy_meV_per_magnetic_atom": 0.8}]}, "structure": {"cell": {"a": 7.118, "c": 9.555}, "sites": [["Rb", "4b", 0, 0.5, 0], ["W", "2a", 0, 0, 0.2232], ["S", "2a", 0, 0, -0.0017], ["Cl", "2a", 0, 0, 0.4862], ["Cl", "8c", 0.2381, 0.2381, 0.2504]], "relaxed_in": "r²SCAN+U+rVV10 (U = 3 eV on W)", "starting_structure": "a calculated one from the Alexandria database"}, "ground_state": {"method": "r²SCAN+U+rVV10", "program": "dft", "energy_above_hull_meV_per_atom": 41}, "notes_on_the_results": {"notes": ["By their coarse meshes of k-points, the list's energies can be several meV off.", "Spins are opposed in half of the W–W pairs at 6.94 Å and in all at 7.12 Å. The spins form alternating (110) layers, 5.0 Å apart. With its spins parallel, the net moment is 1.00 μB per formula unit, which counts the spin outside the spheres too.", "This is the lowest state found from five collinear starts. The list's distances and energies, per W, are from rougher runs with fewer k-points, on the structure relaxed from parallel spins. With the full k-points, and relaxed only where that promised a gain, this state lies 2.3 meV per W below parallel spins. Relaxing this order promised next to no gain, so its structure is the one to which the parallel start relaxed. The list leaves out the state without moments, which lies at +829.", "The electrons with a U may settle in several states, and this is the lowest that a search found in this cell.", "The gap in r²SCAN+U+rVV10 may be too narrow, but a U on Mo or W can also open a gap in a crystal that is really a metal."]}}